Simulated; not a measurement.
{"formula": "Y6Ir5", "space_group": "Immm", "property": "plasma frequency and Fermi velocity", "method": {"name": "r²SCAN", "program": "The DFT code and BoltzTraP2 26.3.1", "known_error": "In our tests on 28 metals, its plasma frequencies missed the measured ones by 13% in the median and were mostly too high, most of all in the magnets Fe and FeSn, at 1.7 and 2.6 times the measured."}, "notes": ["BoltzTraP2 interpolated the bands from 408 irreducible k-points. The sums over the Fermi surface are at 300 K, without spin–orbit coupling. The plasma frequency is Drude's, unscreened. All electrons are taken to have one mean free path λ, which isn't calculated. Correlations that make electrons heavier are left out."], "structure": {"cell": {"a": 4.845, "b": 6.708, "c": 14.576}, "sites": [["Y", "4g", 0, 0.2521, 0], ["Y", "8l", 0, 0.248, 0.3341], ["Ir", "2b", 0, 0.5, 0.5], ["Ir", "4i", 0, 0, 0.1658], ["Ir", "4j", 0.5, 0, 0.3319]], "relaxed_in": "r²SCAN", "starting_structure": "a calculated one from the Alexandria database"}, "values": {"plasma_frequency_eV": 3.91, "rms_fermi_velocity_1e5_m_per_s": 5.44, "resistivity_times_mean_free_path_1e-16_ohm_m2": 19.1, "lowest_plasma_frequency_eV": 3.43, "highest_plasma_frequency_eV": 4.17, "resistivity_times_mean_free_path_along_best_axis_1e-16_ohm_m2": 16.6, "resistivity_times_mean_free_path_along_worst_axis_1e-16_ohm_m2": 23.1}, "ground_state": {"method": "r²SCAN", "program": "dft", "energy_above_hull_meV_per_atom": 11, "magnetic_order": "none"}, "notes_on_the_results": {"notes": ["The plasma frequency is 4.17 eV along c, 4.09 along b and 3.43 along a, with a root mean square of 3.91. On their own k-mesh, these sums have 0.43 states per eV and atom at the Fermi level.", "The resistivity times λ is 16.6 × 10⁻¹⁶ Ω m² along c, 18.5 along b and 23.1 along a, with a harmonic mean of 19.1."]}, "run_times": {"this_property": ["r²SCAN single point with band energies, 5 runs (11 atoms, 192 k-points): from 10 s (bands at 65 k-points) to 25 s (bands at 320 k-points) on 16 vCPUs (AMD EPYC), summing to 97 s.", "BoltzTraP2, band interpolation and Boltzmann transport, 3 runs (11 atoms, 7 bands): from 5 s (65 irreducible k-points) to 6 s (408 irreducible k-points) on 4 vCPUs (AMD EPYC), summing to 17 s.", "Together these used 27 vCPU-minutes."]}}